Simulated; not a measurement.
{"formula": "Al2GeO4F2", "space_group": "Pnma", "property": "orbital make-up of the electronic states", "method": {"name": "r²SCAN, with Löwdin's projections of the states", "program": "our DFT code", "known_error": "In our tests on 61 crystals, our DFT code and VASP agreed within 0.05 eV on a centre and 1 point on a share nine times in ten, but another choice of orbitals often changes a share by 10 to 60% of itself, and typically moves a centre by 0.1 eV, or by 0.3 for an early metal's d and 0.7 for a metal's p."}, "notes": ["Our DFT code projects the states on free atoms' orbitals, made orthogonal by Löwdin's method, and our own script averages over energy, so counts and shares are approximate.", "A shell's centre is the mean energy of the middle 80% of its filled states, over all its element's atoms, and its marks are the means around their 10% and 90% points. Its count includes its share of the bonds, so a formally empty shell has one too.", "What a shell has below the lowest energy that is counted, as in the 2s bands of N, O and F, is left out, so its count can be short.", "Energies are from the valence-band top, and states are counted down to −12 eV, or −17 for Ge 4s. A shell may have gaps between its marks, so its centre is a mean and needn't be a level. Weight in a distant band can pull a mark far out, and the centre too.", "The shares of the highest filled and the lowest empty state are means over any states that are degenerate with them. Those within 0.3 eV can differ, since a flatter band nearby can outweigh that state.", "The remaining notes are on the crystal's structure and ground state.", "The gap in r²SCAN is typically 20 to 30% too narrow, by our tests."], "caution": "Some of these results are doubtful; see the notes after them.", "structure": {"cell": {"a": 8.988, "b": 8.529, "c": 4.758}, "sites": [["Al", "8d", 0.131, 0.082, 0.093], ["Ge", "4c", 0.4399, 0.25, 0.9003], ["O", "4c", 0.0345, 0.25, 0.2786], ["O", "4c", 0.2462, 0.25, 0.9563], ["O", "8d", 0.0088, 0.5838, 0.2063], ["F", "8d", 0.249, 0.5534, 0.8959]], "relaxed_in": "r²SCAN", "starting_structure": "a measured one from the Crystallography Open Database"}, "values": {"filled_shells": {"Al 3p": {"electrons_per_atom": 0.6, "centre_eV": -4.19, "lower_mark_eV": -6.3, "upper_mark_eV": -1.9}, "Ge 4s": {"electrons_per_atom": 0.6, "centre_eV": -7.37, "lower_mark_eV": -8.1, "upper_mark_eV": -4.8}, "Ge 4p": {"electrons_per_atom": 1.0, "centre_eV": -4.17, "lower_mark_eV": -5.9, "upper_mark_eV": -2.2}, "O 2p": {"electrons_per_atom": 5.1, "centre_eV": -2.5, "lower_mark_eV": -6.0, "upper_mark_eV": -0.6}, "F 2p": {"electrons_per_atom": 5.7, "centre_eV": -3.87, "lower_mark_eV": -6.2, "upper_mark_eV": -1.9}}, "shares_within_0.3_eV_of_the_valence_band_top_percent": {"O 2p": 95, "F 2p": 3, "the rest": 1}, "shares_within_0.3_eV_of_the_conduction_band_bottom_percent": {"Ge 4s": 34, "O 2p": 11, "Al 3p": 3, "Ge 4p": 1, "the rest": 50}, "shares_of_the_highest_filled_state_percent": {"O 2p": 95, "F 2p": 3, "the rest": 1}, "shares_of_the_lowest_empty_state_percent": {"Ge 4s": 36, "O 2p": 9, "the rest": 54}}, "ground_state": {"method": "r²SCAN", "program": "our DFT code", "energy_above_hull_meV_per_atom": 0, "magnetic_order": "none"}, "notes_on_the_results": {"notes": ["The rest of the states lies in shells that aren't named, such as most elements' outer s, or in no orbital, as between the atoms. At the conduction-band bottom it is so large that the named shells are a poor description."]}, "run_times": {"this_property": ["Our DFT code, r²SCAN single point with density of states (36 atoms, 54 k-points, 588-point k-mesh for the density of states): 39 s on 16 vCPUs (AMD EPYC)."]}}